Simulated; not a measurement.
{"formula": "NpTeI", "space_group": "Pmmn", "property": "band gap", "method": {"name": "HSE06, without phonons or spin–orbit coupling", "program": "dft", "known_error": "We have no test on such magnets, and in our tests on four magnetic dioxides of actinides HSE06 missed the measured gap by 0.3 eV on average."}, "notes": ["The least direct gap is taken within one spin.", "Whether the gap is direct is judged in the zone of the magnetic cell, which is twice as large as the crystal's primitive cell and folds its bands.", "Spin–orbit coupling, which is left out, splits the 5f bands of neptunium, and may change this gap markedly.", "HSE06 with spin–orbit coupling isn't set up here for magnets.", "The remaining notes are on the crystal's structure and ground state.", "A partly filled 5f shell has several states in r²SCAN, and a calculation can end in one that is up to 0.1 eV per atom above the lowest, with another gap and another ranking of the magnetic orders.", "The ground state's moments on neptunium are the spins alone, without the orbital moments that spin–orbit coupling brings. The real moments on neptunium, and their order, may be quite different, or they may vanish.", "r²SCAN puts the filled 5f levels of neptunium too high and the empty ones too low, so the real gap may be much wider than r²SCAN's.", "The ground state's two gaps alone don't show whether spin–orbit coupling has inverted the bands.", "r²SCAN+rVV10 can choose the wrong magnetic order, or give one to a crystal that really has none."], "caution": "Some of these results are doubtful; see the notes after them.", "structure": {"origin_choice": 2, "cell": {"a": 4.507, "b": 6.244, "c": 8.699}, "sites": [["Np", "2a", 0.25, 0.25, 0.1431], ["Te", "2b", 0.25, 0.75, 0.1125], ["I", "2b", 0.25, 0.75, 0.6085]], "relaxed_in": "r²SCAN+rVV10", "starting_structure": "a calculated one from the Alexandria database"}, "values": {"band_gap_eV": 1.87, "gap_type": "indirect, but nearly direct", "least_direct_gap_eV": 1.88, "band_gap_with_spin_orbit_eV": null}, "ground_state": {"method": "r²SCAN+rVV10", "program": "dft", "energy_above_hull_meV_per_atom": 31, "band_gap_eV": 1.16, "band_gap_with_spin_orbit_eV": 0.43, "magnetic_order": "ferrimagnetic", "kind_of_order_is_decided_in_this_method": false}, "notes_on_the_results": {"notes": ["Both edges belong to the spin of the negative moments.", "HSE06's state is the lower of two that were found with the d or f orbitals filled differently, by 15 meV per atom.", "The remaining notes are on the crystal's structure and ground state.", "Its opposed Np moments are equal, as in an antiferromagnet, and it counts as ferrimagnetic only because the cell that was calculated lacks the symmetry that relates their sites in the structure that is given.", "In its magnetic order, a distortion shifts atoms by up to 0.02 Å, which is averaged out in the structure that is given.", "Its orders lie further apart than couplings of spins could put them, mostly by their fillings of the 5f orbitals, so the order is in doubt."]}, "run_times": {"this_property": ["HSE06 single point with band energies, 2 runs (12 atoms, 18 k-points, bands at 9 k-points, spin-polarised): 18 to 36 min each on 16 vCPUs (Intel Xeon).", "PBEsol+U single point, with its SCF unconverged (12 atoms, 8 k-points, spin-polarised): 4.4 min on 4 vCPUs (Intel Xeon).", "PBEsol+U single point, 2 runs (12 atoms, 8 k-points, spin-polarised): 56 s to 16 min each on 4 vCPUs (Intel Xeon).", "PBEsol+U search for the lowest filling of the orbitals (12 atoms, 8 k-points, spin-polarised, light settings): 21 min on 4 vCPUs (Intel Xeon).", "Together these used 17 vCPU-hours."]}}